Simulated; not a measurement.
{"material": "amorphous Zr₀.₈Hf₀.₂O₂ on Si", "family": "amorphous insulators on silicon, germanium and other cubic channels", "design": {"channel": "Si", "host": "Zr", "guest": "Hf", "share": 0.2, "nitrogen": 0}, "what": "one cell of amorphous Zr₀.₈Hf₀.₂O₂", "formula": "Hf7Zr28O70", "method": "Quenched from the melt with the learned potential PET-MAD, which also gave the vibrations, and relaxed with its cell in r²SCAN (our DFT code). The gap with vibrations is from one snapshot, so its difference from the gap at rest is noisy. A gap is at Γ. It passes over one filled level for every 20 anions, and up to as many empty ones that are spread over fewer than ten atoms. The optical permittivity is from r²SCAN in VASP.", "check_against_measurements": {"summary": "This method failed its check, against internal photoemission from one group on 12 channels and photoemission from seven groups on silicon. Between channels, a change in the insulator's conduction edge over the channel's valence edge was 0.68 eV off (root mean square), where 0.5 was allowed and predicting no change gives 0.70. A change of insulator was 0.69 eV off for electrons, against 0.64, and 0.87 for holes, against 0.92. Without silica, both were about twice as far off as predicting no change. Against internal photoemission, the conduction edges of insulators other than silica lay 0.5 eV too low on silicon, on average, and 0.5 eV too high on germanium. Barriers for holes were 0.7 eV too high on average, and Al₂O₃'s and HfO₂'s on silicon 0.9 to 2.3 eV too high. Nine of the alloy channels weren't compared, SiGe among them. The channel's gap, which the barrier for electrons subtracts, is unchecked, as are the density, the permittivity and the bonds.", "properties": {}}, "caveats": ["By our own rule, a cell is partly crystallised if its cations' strongest Bragg peak is over half a perfect crystal's. Glassy ones have 0.15 to 0.4 of it, and some lie between.", "The hybrid's gaps of these glasses can miss those of real films by about 2 eV either way. Silica's is 9.9 eV against a measured 8.9 (Afanas'ev and Stesmans, 2000)."], "quench_ps": 14.1, "partly_crystallised": false, "density_g_cm3": 6.132, "optical_permittivity_zz": 4.495, "gap_ev": {"r2scan": 4.113, "hse06": 5.192, "dielectric_dependent_pbe0": 5.697, "dielectric_dependent_pbe0_with_vibrations": 5.321}, "cations": {"Hf": {"anions_around": 6.429, "median_bond_angstrom": 2.117}, "Zr": {"anions_around": 6.786, "median_bond_angstrom": 2.146}}, "largest_force_left_ev_angstrom": 0.096, "structure_from_learned_potential": {"lattice_angstrom": [[11.088, 0.0, 0.0], [0.0, 11.088, 0.0], [0.0, 0.0, 11.088]], "sites_fractional": [["O", 0.2147, 0.7391, 0.1677], ["O", 0.6947, 0.5481, 0.0502], ["O", 0.7958, 0.3985, 0.2431], ["O", 0.7025, 0.2014, 0.2774], ["O", 0.3037, 0.2664, 0.0997], ["O", 0.57, 0.9006, 0.4607], ["O", 0.4911, 0.4741, 0.9319], ["Zr", 0.6291, 0.9812, 0.6278], ["Zr", 0.9695, 0.4672, 0.2034], ["O", 0.0557, 0.6937, 0.435], ["Zr", 0.7186, 0.7935, 0.4014], ["O", 0.9438, 0.2035, 0.4337], ["O", 0.7241, 0.1163, 0.4898], ["Zr", 0.1105, 0.3208, 0.4088], ["Zr", 0.3002, 0.5761, 0.2603], ["O", 0.6391, 0.1372, 0.7421], ["Zr", 0.6688, 0.423, 0.9093], ["O", 0.428, 0.7999, 0.1145], ["O", 0.8946, 0.0721, 0.2349], ["O", 0.952, 0.4411, 0.4009], ["Zr", 0.8149, 0.2192, 0.1275], ["Zr", 0.327, 0.8839, 0.237], ["Zr", 0.7983, 0.2197, 0.7043], ["O", 0.7471, 0.0679, 0.0463], ["O", 0.9206, 0.3625, 0.0556], ["O", 0.4714, 0.0892, 0.6008], ["Zr", 0.1909, 0.3475, 0.6985], ["O", 0.4611, 0.5418, 0.5828], ["O", 0.1847, 0.799, 0.9279], ["O", 0.8097, 0.291, 0.8645], ["Hf", 0.3212, 0.1258, 0.4902], ["O", 0.5274, 0.8404, 0.6836], ["O", 0.6252, 0.605, 0.7654], ["O", 0.3654, 0.2989, 0.5739], ["Zr", 0.8877, 0.028, 0.4267], ["O", 0.0171, 0.9588, 0.5474], ["Hf", 0.4659, 0.231, 0.7262], ["O", 0.9299, 0.7587, 0.8535], ["O", 0.6852, 0.933, 0.2754], ["Hf", 0.4474, 0.3972, 0.4381], ["O", 0.0438, 0.1195, 0.0357], ["O", 0.21, 0.1674, 0.3404], ["O", 0.0168, 0.2654, 0.7393], ["Zr", 0.9997, 0.5672, 0.5531], ["Zr", 0.8141, 0.9254, 0.1475], ["Zr", 0.0485, 0.7466, 0.2555], ["Hf", 0.0986, 0.0924, 0.6826], ["O", 0.2941, 0.741, 0.6021], ["O", 0.2513, 0.1735, 0.7505], ["O", 0.657, 0.2895, 0.046], ["Zr", 0.1603, 0.8327, 0.5215], ["O", 0.3563, 0.3904, 0.7725], ["Zr", 0.6748, 0.5238, 0.6058], ["Zr", 0.1736, 0.1706, 0.1606], ["O", 0.9844, 0.8589, 0.0967], ["O", 0.0558, 0.9661, 0.8093], ["O", 0.2346, 0.9934, 0.583], ["O", 0.9101, 0.6395, 0.1668], ["O", 0.2292, 0.9916, 0.1131], ["O", 0.8302, 0.6107, 0.574], ["O", 0.6944, 0.6681, 0.2745], ["O", 0.3882, 0.9993, 0.3685], ["Zr", 0.5616, 0.1185, 0.0124], ["Hf", 0.0946, 0.9524, 0.9907], ["O", 0.8247, 0.5163, 0.8647], ["O", 0.3677, 0.7267, 0.3598], ["O", 0.6219, 0.6745, 0.503], ["O", 0.7989, 0.3636, 0.5911], ["O", 0.6369, 0.4268, 0.4324], ["O", 0.5963, 0.3727, 0.7275], ["Hf", 0.0967, 0.6654, 0.8248], ["Zr", 0.9747, 0.3959, 0.8798], ["O", 0.7938, 0.8942, 0.5427], ["O", 0.1144, 0.5618, 0.2573], ["O", 0.4532, 0.2252, 0.909], ["O", 0.3123, 0.5351, 0.0822], ["O", 0.2689, 0.5945, 0.8418], ["O", 0.1594, 0.879, 0.3408], ["Zr", 0.5668, 0.0741, 0.3371], ["O", 0.8913, 0.8503, 0.3227], ["O", 0.5002, 0.0692, 0.1685], ["Zr", 0.7891, 0.3084, 0.4128], ["O", 0.0476, 0.7429, 0.6571], ["Zr", 0.8517, 0.6533, 0.9884], ["O", 0.0442, 0.5105, 0.7346], ["O", 0.16, 0.3663, 0.8981], ["O", 0.0265, 0.5715, 0.9673], ["O", 0.4716, 0.2256, 0.387], ["O", 0.0661, 0.3105, 0.2265], ["Zr", 0.6476, 0.5137, 0.2229], ["Zr", 0.9097, 0.8799, 0.7065], ["Zr", 0.6055, 0.8184, 0.8702], ["Zr", 0.3221, 0.7049, 0.0024], ["O", 0.5364, 0.9694, 0.9177], ["Hf", 0.4424, 0.5588, 0.773], ["O", 0.4747, 0.4985, 0.2733], ["O", 0.4572, 0.7145, 0.8805], ["O", 0.1403, 0.4436, 0.5459], ["O", 0.7382, 0.8977, 0.7666], ["O", 0.8945, 0.0717, 0.6836], ["Zr", 0.3283, 0.3804, 0.9663], ["O", 0.1538, 0.2145, 0.5514], ["Zr", 0.4572, 0.7515, 0.5293], ["O", 0.7378, 0.8027, 0.0118], ["O", 0.2802, 0.4232, 0.3639]]}, "structure_after_r2scan": {"lattice_angstrom": [[10.922, 0.269, -0.07], [0.269, 10.874, -0.449], [-0.07, -0.449, 11.251]], "sites_fractional": [["O", 0.1905, 0.7452, 0.1818], ["O", 0.6921, 0.5586, 0.0608], ["O", 0.7993, 0.3581, 0.2414], ["O", 0.7399, 0.1294, 0.2349], ["O", 0.3531, 0.2821, 0.0771], ["O", 0.5749, 0.8921, 0.4562], ["O", 0.4866, 0.5192, 0.9167], ["Zr", 0.6551, 0.9924, 0.6145], ["Zr", 0.9744, 0.4524, 0.2208], ["O", 0.0428, 0.694, 0.4423], ["Zr", 0.7216, 0.7898, 0.3863], ["O", 0.9425, 0.1734, 0.4054], ["O", 0.7262, 0.075, 0.4538], ["Zr", 0.0968, 0.2852, 0.4116], ["Zr", 0.2987, 0.5823, 0.2683], ["O", 0.6459, 0.1508, 0.7309], ["Zr", 0.6509, 0.4301, 0.9194], ["O", 0.4079, 0.7918, 0.1655], ["O", 0.9229, 0.0736, 0.0784], ["O", 0.9613, 0.4366, 0.4012], ["Zr", 0.8041, 0.2265, 0.0859], ["Zr", 0.2862, 0.8899, 0.2727], ["Zr", 0.806, 0.2314, 0.7138], ["O", 0.6943, 0.0808, 0.0198], ["O", 0.9428, 0.3558, 0.0594], ["O", 0.4922, 0.1012, 0.5808], ["Zr", 0.1862, 0.347, 0.696], ["O", 0.4694, 0.5303, 0.5665], ["O", 0.1668, 0.8097, 0.9488], ["O", 0.8027, 0.2825, 0.8938], ["Hf", 0.3194, 0.1104, 0.5138], ["O", 0.5228, 0.8818, 0.6784], ["O", 0.587, 0.6543, 0.7295], ["O", 0.3713, 0.2941, 0.5514], ["Zr", 0.922, 0.0007, 0.4595], ["O", 0.0385, 0.9447, 0.5948], ["Hf", 0.4795, 0.2505, 0.7096], ["O", 0.9193, 0.7561, 0.8531], ["O", 0.6586, 0.8982, 0.2428], ["Hf", 0.454, 0.3967, 0.4294], ["O", 0.1596, 0.1282, 0.9977], ["O", 0.2406, 0.1706, 0.3536], ["O", 0.0133, 0.2464, 0.7543], ["Zr", 0.0024, 0.5593, 0.5527], ["Zr", 0.7856, 0.9497, 0.125], ["Zr", 0.0257, 0.7443, 0.2546], ["Hf", 0.1286, 0.0779, 0.713], ["O", 0.3189, 0.7136, 0.6453], ["O", 0.2872, 0.1763, 0.733], ["O", 0.631, 0.3271, 0.0727], ["Zr", 0.1749, 0.8033, 0.5375], ["O", 0.3542, 0.4119, 0.7509], ["Zr", 0.6759, 0.519, 0.598], ["Zr", 0.2367, 0.1793, 0.1578], ["O", 0.9477, 0.8374, 0.0953], ["O", 0.0307, 0.9814, 0.8258], ["O", 0.259, 0.966, 0.6022], ["O", 0.9097, 0.6224, 0.1663], ["O", 0.1906, 0.9914, 0.1597], ["O", 0.8376, 0.5925, 0.6085], ["O", 0.7313, 0.6299, 0.2966], ["O", 0.3928, 0.9955, 0.3812], ["Zr", 0.5162, 0.151, 0.0238], ["Hf", 0.0727, 0.9745, 0.0108], ["O", 0.8112, 0.5146, 0.8698], ["O", 0.3231, 0.7404, 0.4074], ["O", 0.6345, 0.6756, 0.5005], ["O", 0.7941, 0.329, 0.572], ["O", 0.6525, 0.4318, 0.4237], ["O", 0.6165, 0.3893, 0.7253], ["Hf", 0.0901, 0.665, 0.8379], ["Zr", 0.9769, 0.3987, 0.8932], ["O", 0.8136, 0.8607, 0.541], ["O", 0.1137, 0.5598, 0.2573], ["O", 0.4845, 0.2751, 0.8904], ["O", 0.3176, 0.5473, 0.0897], ["O", 0.2624, 0.5952, 0.8709], ["O", 0.122, 0.8972, 0.3774], ["Zr", 0.5619, 0.046, 0.3253], ["O", 0.88, 0.877, 0.3189], ["O", 0.451, 0.089, 0.1769], ["Zr", 0.753, 0.2593, 0.3946], ["O", 0.0642, 0.7267, 0.6672], ["Zr", 0.8409, 0.6652, 0.999], ["O", 0.0502, 0.4986, 0.736], ["O", 0.1683, 0.3674, 0.8904], ["O", 0.0186, 0.5741, 0.9661], ["O", 0.556, 0.2345, 0.3746], ["O", 0.0966, 0.2978, 0.2268], ["Zr", 0.6514, 0.4913, 0.221], ["Zr", 0.9079, 0.8709, 0.7174], ["Zr", 0.5801, 0.8525, 0.8551], ["Zr", 0.3191, 0.7214, 0.0202], ["O", 0.4881, 0.004, 0.916], ["Hf", 0.4174, 0.5946, 0.7562], ["O", 0.4817, 0.5152, 0.2835], ["O", 0.4328, 0.754, 0.8874], ["O", 0.1419, 0.4215, 0.5417], ["O", 0.7349, 0.91, 0.7664], ["O", 0.8559, 0.0643, 0.6461], ["Zr", 0.3363, 0.4102, 0.9504], ["O", 0.1375, 0.185, 0.5647], ["Zr", 0.4758, 0.7536, 0.5487], ["O", 0.7133, 0.8168, 0.9966], ["O", 0.2908, 0.4295, 0.3557]]}, "run_times": ["r²SCAN and HSE06 on the channel's crystal in our DFT code (8 atoms): 26 s on 16 vCPUs (Intel Xeon).", "melt, quench and vibrations of the glass with PET-MAD, 6 runs (105 atoms): 776 to 2,480 s each on 4 vCPUs (AMD EPYC, Intel Xeon).", "r²SCAN relaxation of the glass in our DFT code, 6 runs (105 atoms): 126 to 591 s each on 16 vCPUs (AMD EPYC, Intel Xeon).", "levels of the glass in our DFT code, once with HSE06 and twice with dielectric-dependent PBE0, 6 runs (105 atoms): 230 to 538 s each on 16 vCPUs (AMD EPYC, Intel Xeon).", "melt and quench of the insulator on the channel with PET-MAD, 10 runs (209 atoms): 1,009 to 3,048 s each on 16 vCPUs (AMD EPYC).", "r²SCAN relaxation of the stack in our DFT code, 10 runs (209 atoms): 122 to 432 s each on 16 vCPUs (AMD EPYC, Intel Xeon)."]}